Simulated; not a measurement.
{"formula": "KPu2I6", "space_group": "P-31m", "property": "magnetic ground state among collinear orders", "method": {"name": "r²SCAN+U (U = 1 eV on Pu)", "program": "dft", "known_error": "Our tests don't give its error for the magnetic order of a compound of Np or Pu, and it can choose the wrong order, or give one to a crystal that really has none."}, "notes": ["The moments are spins alone, and a site's is that within a sphere whose radius is about 0.4 of its atom's shortest bond.", "The values with spin–orbit coupling rest on a further run, with no atom moved and the spins started along c. All the others leave it out. A small change in an actinide's spin doesn't show that the coupling matters little.", "In our tests, r²SCAN+U put plutonium's dihalides, Pu₂Cl₅ and Pu₂Br₅ 40 to 110 meV per atom below mixtures of the metal and the trihalide. That is doubtful, since a study of the phase diagram of Pu and PuCl₃ found no lower chloride (Los Alamos report LADC-5728).", "The moments on plutonium are the spins alone, without the orbital moment, which opposes the spin and is usually as large or larger. The real moments on plutonium, and their order, may be quite different, or they may vanish. With five 5f electrons plutonium's real moment is about 1 μB at most, and with six it is zero, so a larger spin here doesn't mean a larger real moment."], "caution": "Some of these results are doubtful; see the notes after them.", "structure": {"cell": {"a": 8.114, "c": 7.657}, "sites": [["K", "1a", 0, 0, 0], ["Pu", "2d", "1/3", "2/3", 0.5], ["I", "6k", 0.3627, 0, 0.2591]], "relaxed_in": "r²SCAN+U (U = 1 eV on Pu)", "starting_structure": "a guess, made by putting other elements into another crystal's structure, and relaxing or resizing it with learned potentials"}, "values": {"magnetic_order": "ferromagnetic", "kind_of_order_is_decided_in_this_method": false, "net_moment_μB_per_formula_unit": 11.0, "magnetisation_T": 0.29, "site_moments_μB": {"Pu": 5.31, "I": -0.04}, "with_spin_orbit": {"sizes_of_spin_moments_μB": {"Pu": 5.15}, "net_spin_moment_μB_per_formula_unit": 10.72}, "without_it_on_the_same_k_points": {"sizes_of_spin_moments_μB": {"Pu": 5.31}, "net_spin_moment_μB_per_formula_unit": 11.0}}, "ground_state": {"method": "r²SCAN+U", "program": "dft", "energy_above_hull_meV_per_atom": 0}, "notes_on_the_results": {"notes": ["By their coarse meshes of k-points, the list's energies can be several meV off.", "The magnetic order is undecided, since the lowest states are too close to rank with confidence. One of them has opposed spins and no net moment, and the values are for another.", "This is the lowest state found from 13 collinear starts. The list's distances and energies, per Pu, are from rougher runs with fewer k-points, on the structure relaxed from parallel spins. With the full k-points, and relaxed only where that promised a gain, the best other state lies within 0.1 meV per Pu of it. The list leaves out further states, from +3.2 up.", "An order of the f orbitals strains the crystal by up to 1.1% and shifts atoms by up to 0.03 Å, which is averaged out in the structure that is given.", "The electrons with a U may settle in several states, and this is the lowest that a search found in this cell. The orbitals with a U have less symmetry than the starting structure, and the atoms were free to follow. An order of f orbitals can distort a crystal far more here than it really does. A run that starts from free atoms' orbitals, with high parallel spins, ends instead in a metal. That lies 27 meV per atom above the lowest state that a search of the orbitals finds, with both on a starting guess that a learned potential had relaxed and DFT hadn't."]}}